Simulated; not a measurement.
{"formula": "SnCl2", "space_group": "Pnma", "property": "relaxed structure and ground state", "method": {"name": "r²SCAN", "program": "dft", "spin_orbit_shift_from": {"band gap": "r²SCAN+SOC", "formation energy": "r²SCAN+SOC"}, "in_general": "The crystal is relaxed with density functional theory in a plane-wave PAW code, using r²SCAN, a meta-GGA functional, with spin. DFT starts from a learned potential's guess (PET-MAD or PET-OMat) where that lies near the starting structure, and from the starting structure too where the guess goes far. A few collinear magnetic orders are tried wherever a moment survives, and the relaxation keeps the starting symmetry unless such an order lowers it. All this is at 0 K, for perfectly ordered crystals, without zero-point energy, spin–orbit coupling, a Hubbard U or long-range dispersion forces."}, "values": {"volume_Å3_per_atom": 27.87, "density_g_per_cm3": 3.77, "formation_energy_eV_per_atom": -1.143, "cohesive_energy_eV_per_atom": 3.09, "band_gap_eV": 3.42, "least_direct_gap_eV": 3.57, "formation_energy_with_spin_orbit_eV_per_atom": -1.132, "band_gap_with_spin_orbit_eV": 3.37, "magnetic_order": "none"}, "structure": {"cell": {"a": 8.062, "b": 4.284, "c": 9.683}, "sites": [["Sn", "4c", 0.2274, 0.25, 0.0601], ["Cl", "4c", 0.0202, 0.25, 0.854], ["Cl", "4c", 0.1452, 0.25, 0.4192]], "relaxed_in": "r²SCAN", "starting_structure": "a measured one from the Crystallography Open Database", "before_relaxation": {"space_group": "Pnma", "cell": {"a": 7.793, "b": 4.43, "c": 9.207}, "sites": [["Sn", "4c", 0.231, 0.25, 0.074], ["Cl", "4c", 0.022, 0.25, 0.845], ["Cl", "4c", 0.144, 0.25, 0.425]]}}, "measured": ["Measured at an unlisted temperature: a = 7.793 Å, b = 4.430 Å and c = 9.207 Å (Acta Crystallographica 14, 1002, 1961; COD 2310517). The relaxed volume is 5.2% larger. In the measured cell, the relaxed fractional coordinates put every atom within 0.14 Å of its measured place."], "notes_on_the_results": {"notes": ["Relaxed SnCl₂: space group Pnma, 12 atoms in the primitive cell, 27.87 Å³ per atom, 3.77 g/cm³", "Neighbours: Sn has 5 Cl (1 at 2.60, 2 at 2.74 and 2 at 3.04 Å) [1 more Cl at 3.37 Å]. Cl1 has 3 Sn (1 at 2.60 and 2 at 3.04 Å). Cl2 has 2 Sn at 2.74 Å (103° apart).", "The strongest bonds, judged by their lengths, form chains, and the shortest contact between those is Sn–Cl at 3.04 Å.", "Formation energy: −1.143 eV per atom, from grey Sn (space group Fd-3m) and Cl₂ molecules.", "Magnetism: no moments survive from a start with parallel spins.", "Band gap (r²SCAN): 3.42 eV, indirect, from a point near k = (0, 0.29, 0) to the zone-boundary point k = (0.5, 0, 0.5). The least direct gap is 3.57 eV, at a point near k = (0.4, 0, 0.21). Here k is in the reciprocal axes of the conventional cell.", "Band gap in r²SCAN, with spin–orbit coupling: 3.37 eV, against 3.42 eV without it. With it the least direct gap is 3.51 eV.", "In r²SCAN the coupling raises the formation energy by 0.011 eV per atom, to −1.132."]}, "run_times": {"this_calculation": ["r²SCAN single point, 2 runs (12 atoms): 7 s (24 k-points) and 17 s (36 k-points, spin-polarised) on 4 vCPUs.", "r²SCAN relaxation (12 atoms, 36 k-points, 9 steps): 71 s on 4 vCPUs (Intel Xeon).", "r²SCAN relaxation (12 atoms, 120 k-points, 2 steps): 22 s on 16 vCPUs (Intel Xeon).", "r²SCAN single point with band energies (12 atoms, 36 k-points, bands at 69 k-points): 5 s on 16 vCPUs (AMD EPYC).", "r²SCAN single point with band energies, 4 runs (12 atoms, 36 k-points): from 11 s (bands at 10 k-points) to 14 s (bands at 14 k-points) on 4 vCPUs (AMD EPYC), summing to 50 s.", "r²SCAN+SOC single point with band energies (12 atoms, 24 k-points, bands at 13 k-points): 43 s on 16 vCPUs (Intel Xeon).", "Together these used 28 vCPU-minutes."]}}